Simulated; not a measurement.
{"formula": "In3VO7", "space_group": "Cmcm", "property": "Seebeck coefficient against doping and temperature", "of": {"carriers": "holes"}, "method": {"name": "Boltzmann equation at a constant relaxation time, on r²SCAN's bands with spin–orbit coupling", "program": "The DFT code and BoltzTraP2 26.3.1", "known_error": "In our only tests with gaps over 1 eV in r²SCAN, on three oxides and TiCoSb, whose gaps reach 2.2 eV, it fell short of all 14 measured coefficients, typically by a third."}, "notes": ["BoltzTraP2 interpolated the bands from 166 k-points that symmetry leaves distinct, and misses further points near the edges by about 3 meV.", "Each mass is that of one parabolic band with as many holes and the same conductivity or Seebeck coefficient.", "The values without an axis are for grains of all orientations side by side.", "While one sign of carrier conducts, the coefficient depends on how the relaxation time changes with energy, and not on its length. The second set of values has scattering in proportion to the density of states, which in doped crystals missed measurements by more, nearly always falling short, and sometimes had the wrong sign.", "Doping only moves the Fermi level in the static crystal's bands, which is crude at 10²¹ per cm³. Phonon drag and polarons are left out, and whether the crystal can be so doped or so heated isn't calculated.", "The remaining notes are on the crystal's structure and ground state.", "The gap in r²SCAN is typically 20 to 30% too narrow, by our tests."], "caution": "Some of these results are doubtful; see the notes after them.", "values": {"net_doping_per_cm3": [1e+18, 1e+19, 1e+20, 1e+21], "seebeck_coefficient_microvolt_per_K": {"300 K": [648, 451, 269, 140], "600 K": [784, 586, 389, 204], "900 K": [831, 634, 436, 241]}, "seebeck_coefficient_with_scattering_by_density_of_states_microvolt_per_K": {"300 K": [522, 326, 143, 15], "600 K": [667, 469, 274, 104], "900 K": [743, 547, 350, 165]}, "seebeck_coefficient_by_axis_microvolt_per_K": {"a": {"300 K": [658, 461, 279, 142], "600 K": [785, 587, 390, 203], "900 K": [827, 629, 431, 235]}, "b": {"300 K": [640, 444, 261, 134], "600 K": [780, 582, 386, 203], "900 K": [832, 634, 436, 242]}, "c": {"300 K": [635, 439, 258, 141], "600 K": [784, 586, 390, 207], "900 K": [838, 641, 444, 250]}}, "conductivity_over_relaxation_time_1e18_per_ohm_m_s": {"300 K": [0.016, 0.16, 1.5, 11], "600 K": [0.0089, 0.089, 0.87, 7.7], "900 K": [0.0064, 0.064, 0.64, 5.9]}, "conductivity_over_relaxation_time_by_axis_1e18_per_ohm_m_s": {"a": {"300 K": [0.024, 0.23, 2.2, 17], "600 K": [0.014, 0.14, 1.4, 12], "900 K": [0.01, 0.1, 0.99, 9.2]}, "b": {"300 K": [0.0098, 0.098, 0.9, 6.1], "600 K": [0.0053, 0.053, 0.52, 4.5], "900 K": [0.0038, 0.038, 0.38, 3.5]}, "c": {"300 K": [0.014, 0.14, 1.3, 8.5], "600 K": [0.0075, 0.075, 0.73, 6.4], "900 K": [0.0055, 0.055, 0.55, 5.1]}}, "undoped_seebeck_coefficient_microvolt_per_K": {"900 K": -397}, "undoped_seebeck_coefficient_with_scattering_by_density_of_states_microvolt_per_K": {"900 K": -674}, "undoped_seebeck_coefficient_by_axis_microvolt_per_K": {"a": {"900 K": 83}, "b": {"900 K": -148}, "c": {"900 K": -751}}, "undoped_conductivity_over_relaxation_time_1e18_per_ohm_m_s": {"900 K": 0.00029}, "undoped_conductivity_over_relaxation_time_by_axis_1e18_per_ohm_m_s": {"a": {"900 K": 0.00028}, "b": {"900 K": 0.00013}, "c": {"900 K": 0.00047}}, "undoped_carriers_of_each_sign_per_cm3": {"900 K": 1.4e+16}, "fermi_level_below_the_valence_band_top_eV": {"300 K": [-0.12, -0.06, 0.0, 0.08], "600 K": [-0.33, -0.22, -0.1, 0.03], "900 K": [-0.57, -0.39, -0.21, -0.03]}, "conductivity_mass_in_electron_masses": {"300 K": [1.8, 1.8, 1.9, 2.7], "600 K": [3.2, 3.2, 3.2, 3.7], "900 K": [4.4, 4.4, 4.4, 4.7]}, "seebeck_mass_in_electron_masses": {"300 K": [3.3, 3.3, 3.7, 5.5], "600 K": [4.7, 4.7, 4.8, 5.0], "900 K": [4.6, 4.6, 4.6, 4.5]}, "highest_power_factor_over_relaxation_time_1e10_W_per_m_K2_s": {"300 K": 21, "600 K": 32, "900 K": 34}, "doping_at_that_power_factor_per_cm3": {"300 K": 1e+21, "600 K": 1e+21, "900 K": 1e+21}, "seebeck_coefficient_at_that_power_factor_microvolt_per_K": {"300 K": 140, "600 K": 204, "900 K": 241}, "gap_of_these_bands_eV": 1.72}, "structure": {"cell": {"a": 10.263, "b": 7.384, "c": 6.953}, "sites": [["In", "4c", 0, 0.4403, 0.25], ["In", "8d", 0.25, 0.25, 0], ["V", "4c", 0, 0.9779, 0.25], ["O", "4a", 0, 0, 0], ["O", "8e", 0.3652, 0, 0], ["O", "8g", 0.1268, 0.1952, 0.25], ["O", "8g", 0.1326, 0.8257, 0.25]], "relaxed_in": "r²SCAN", "starting_structure": "a calculated one from the Alexandria database"}, "ground_state": {"method": "r²SCAN", "program": "dft", "energy_above_hull_meV_per_atom": 66, "magnetic_order": "none"}, "notes_on_the_results": {"notes": ["The bands have a gap of 1.72 eV, against a gap of 1.73 eV without spin–orbit coupling.", "Within 0.3 eV of their top, the valence bands have maxima at the zone-boundary point k = (0, 0, 0.5) (one valley, shared by 2 bands), at a point near k = (0, 0.4, 0) (2 valleys, 0.11 eV lower), at the zone-boundary point k = (1, 0, 0) (one valley, 0.13 eV lower), at a point near k = (1, 0, 0.25) (2 valleys, 0.28 eV lower) and further off at other points. Here k is in the reciprocal axes of the conventional cell. Valleys with a barrier of under 15 meV between them count as one.", "The undoped values hang on the gap, and the coefficient above all on the assumption that electrons and holes have the same relaxation time. At 900 K they hold only for a perfect crystal, since a real one's defects can outnumber so few carriers. At 900 K the coefficient can be tens of μV/K off, since the sums count no state over 18 kT from the Fermi level. At 300 and 600 K the gap is too wide for the sums to give them.", "The highest power factor is sought among the dopings of 10¹⁷ to 10²¹ per cm³ that give the coefficient the carriers' own sign, and leave the Fermi level within 0.5 eV of the gap. At 300, 600 and 900 K it is still rising at one of those limits."]}, "run_times": {"this_property": ["r²SCAN+SOC single point with band energies, 3 runs (22 atoms, 36 k-points): from 17 s (bands at 32 k-points) to 72 s (bands at 161 k-points) on 16 vCPUs (AMD EPYC), summing to 1.8 min.", "BoltzTraP2, band interpolation and Boltzmann transport (22 atoms, 18 bands, 166 irreducible k-points): 7 s on 4 vCPUs (AMD EPYC).", "BoltzTraP2, band interpolation and search for valleys (22 atoms, 18 bands, 166 irreducible k-points): 3 s on 4 vCPUs (AMD EPYC).", "Together these used 29 vCPU-minutes."]}}